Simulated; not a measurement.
{"formula": "NaSi", "space_group": "C2/c", "property": "point defect", "of": {"defect": "N on Si's site", "site": ["Si", "8f", 0.0644, 0.1973, 0.6912]}, "method": {"name": "HSE06 supercell at one k-point, with the atoms held where r²SCAN left them after a search in PBEsol, and corrected for its size", "program": "VASP 6.6.1, with our DFT code for the band gap and the permittivities, and pydefect 0.10.1 for the correction"}, "notes": ["Charges from +1 to −1 were calculated, in a supercell of 48 atoms whose images lie 11.1 Å apart. There, at one mean-value k-point, away from Γ, VASP relaxed twelve defect structures with PBEsol, and then, with r²SCAN, the best at each charge that the defect held. A relaxation stops, often at its first step in the second functional, once it is predicted to gain under 4 meV more in the first or 8 meV in the second, and that gain is counted. One that runs out of steps may have up to 50 meV left. The size correction (after Kumagai and Oba) uses a static permittivity of 12.3 to 16.2 by axis. Of two sites it is on the one that is lowest at a charge of +1, by 0.19 eV in PBEsol. Its other charges were started only there, and on another site its levels may differ.", "Only the nearest neighbours are listed, so longer bonds may be left out.", "The remaining notes are on the crystal's structure and ground state.", "The gap in r²SCAN is typically 20 to 30% too narrow, by our tests."], "caution": "Some of these results are doubtful; see the notes after them.", "structure": {"cell": {"a": 12.096, "b": 6.43, "c": 11.062, "beta": 118.26}, "sites": [["Na", "8f", 0.1348, 0.0907, 0.4563], ["Na", "8f", 0.1455, 0.3358, 0.1439], ["Si", "8f", 0.0644, 0.1973, 0.6912], ["Si", "8f", 0.0951, 0.4557, 0.8583]], "relaxed_in": "r²SCAN", "starting_structure": "a measured one from the Crystallography Open Database"}, "values": {"host_band_gap_eV": 1.68, "stable_charges": [1, -1], "transition_levels": [{"charges": "+1/-1", "above_valence_band_eV": 1.24, "below_conduction_band_eV": 0.43}]}, "ground_state": {"method": "r²SCAN", "program": "our DFT code", "energy_above_hull_meV_per_atom": 0, "magnetic_order": "none"}, "notes_on_the_results": {"notes": ["VASP then ran HSE06 on three of the defect's structures and on the perfect cell, with the atoms held. Those are the states that were stable in r²SCAN or might become so, and the hybrid hasn't tested any other charge. The valence-band top is the perfect cell's highest level, moved by r²SCAN's step from its k-point to the true top, and the gap of 1.7 eV is HSE06's by our DFT code.", "As the Fermi level rises through the gap, the defect's charge goes from +1 to −1. (+1/−1) lies 1.24 eV above the valence-band top and 0.43 eV below the conduction-band bottom. It takes more than one electron at once (negative U), and there the charge 0 lies 0.13 eV higher.", "Counting from the valence-band top, the study from r²SCAN's energies, in the same gap, has (+1/−1) at 1.21 eV.", "At a charge of +1, it has 3 Si at 1.89 Å and 1 Na at 2.35 Å, where Si had 3 Si at 2.38 to 2.46 Å and 1 Na at 2.86 Å, and lies 0.9 Å off the site. At a charge of −1, it has 2 Si at 1.83 to 1.89 Å and 1 Na at 2.97 Å, where Si had 3 Si at 2.38 to 2.46 Å and 1 Na at 2.86 Å (of which 1 Si is now 3.12 Å away), and lies 0.7 Å off the site, and 2 Na atoms have moved 0.6 to 0.8 Å towards the defect's site.", "At a charge of −1 at least one starting structure didn't settle, or rearranged the whole cell, and is left out."], "on_the_method": {"known_error": "Twenty donors' levels were 0.13 eV from measured ones on average, but the eight deeper than 0.1 eV were 0.3 off and the worst 1.2."}}, "run_times": {"this_property": ["Our DFT code, r²SCAN single point (16 atoms, 24 k-points): 5 s on 4 vCPUs (AMD EPYC).", "Our DFT code, HSE06 single point with band energies (16 atoms, 60 k-points, bands at 4 k-points): 2.6 min on 32 vCPUs (Intel Xeon).", "Our DFT code, r²SCAN single point with band energies (16 atoms, 60 k-points, bands at 4 k-points): 8 s on 4 vCPUs (AMD EPYC 9R45).", "Our DFT code, r²SCAN DFPT Γ-point phonons, permittivity and Born charges with their ground state (16 atoms, 48 k-points, further k-points of its own for the field's response): 78 s on 16 vCPUs (AMD EPYC).", "pydefect, finite-size charge corrections, 13 runs: 2 to 3 s each on 4 vCPUs, summing to 30 s.", "Its runs, timed or not, include those on the perfect crystal, and the semilocal search for the defect's structures."]}}